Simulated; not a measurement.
{"material": "amorphous Al₃₉La₃₇Mg₂₄ oxide", "nominal_atomic_percent": {"Al": 16.39, "La": 15.55, "Mg": 10.08, "O": 57.98}, "how_its_cells_were_made": "The learned potential PET-MAD-S 1.6 cooled 6 melts of about 100 atoms (starting temperature 3500 to 3800 K) at 77 to 84 K/ps, with its pressure corrected to DFT's, to 45% of their starting temperature, and then to 300 K in a few ps. VASP, in r²SCAN+rVV10 without spin, then relaxed each glass's atoms and volume at 0 K. Springs kept the hot anions from pairing. So fast a quench leaves more disorder than a real glass has, and the composition may really crystallise or unmix.", "cell": "Number 1 of 6. One cell's values scatter about the glass's.", "atoms_in_the_cell": {"Al": 16, "La": 16, "Mg": 10, "O": 58}, "structure": {"method": "A learned potential's quench, last relaxed in r²SCAN+rVV10 by our DFT code.", "cubic_cell_side_angstrom": 11.162, "positions_angstrom": {"Al": [[2.57, 2.87, 5.58], [2.64, 7.65, 4.52], [6.35, 0.02, 10.82], [0.53, 6.99, 10.56], [9.46, 5.18, 0.3], [11.15, 9.19, 5.85], [7.88, 4.1, 8.98], [3.24, 10.58, 4.5], [1.93, 1.72, 2.96], [6.53, 6.96, 8.83], [5.95, 4.13, 3.8], [10.2, 2.76, 2.79], [2.89, 4.71, 2.99], [10.25, 7.81, 1.86], [4.96, 8.53, 6.22], [5.42, 1.37, 4.88]], "La": [[0.08, 5.63, 4.75], [7.75, 6.76, 4.13], [3.12, 0.18, 7.81], [0.75, 0.25, 0.29], [5.67, 9.48, 2.62], [9.36, 1.27, 8.84], [2.45, 6.71, 7.77], [5.68, 5.87, 1.09], [4.85, 4.02, 7.34], [7.45, 2.55, 1.28], [3.5, 2.87, 10.64], [8.12, 10.35, 5.74], [8.46, 3.23, 5.89], [0.91, 3.66, 8.25], [9.55, 6.43, 7.85], [3.99, 8.68, 10.34]], "Mg": [[9.33, 10.69, 2.92], [0.65, 3.78, 0.63], [4.7, 1.62, 2.19], [2.39, 6.78, 1.31], [6.19, 1.14, 8.1], [9.48, 9.26, 8.75], [6.72, 9.49, 8.93], [8.05, 8.4, 0.52], [1.01, 9.56, 8.83], [0.21, 0.7, 5.75]], "O": [[0.63, 7.57, 1.08], [9.23, 6.84, 0.72], [2.32, 4.65, 1.31], [2.33, 3.23, 3.83], [1.11, 7.88, 5.42], [4.14, 7.66, 1.29], [8.04, 4.43, 10.7], [9.12, 5.58, 5.72], [6.59, 1.01, 6.1], [4.57, 0.3, 3.76], [2.96, 4.48, 9.02], [5.99, 2.4, 3.54], [9.97, 3.97, 1.49], [6.96, 7.6, 2.07], [4.58, 4.96, 3.16], [7.13, 2.8, 8.15], [7.64, 1.18, 10.49], [2.26, 7.02, 10.32], [7.56, 10.31, 3.54], [5.38, 6.66, 10.06], [2.84, 8.88, 8.29], [4.39, 2.09, 8.56], [6.33, 8.47, 5.12], [10.4, 3.41, 4.38], [2.19, 6.28, 3.46], [4.09, 10.14, 6.04], [1.48, 1.99, 6.67], [3.16, 9.07, 3.67], [0.84, 10.33, 6.94], [2.89, 1.37, 1.55], [11.04, 7.95, 9.23], [7.25, 4.75, 2.78], [3.79, 7.28, 5.82], [11.0, 5.31, 10.51], [2.29, 10.72, 10.06], [9.99, 7.14, 3.45], [10.4, 10.32, 4.67], [9.04, 1.49, 2.63], [0.43, 5.69, 7.2], [1.88, 0.57, 4.31], [8.04, 10.63, 8.19], [4.14, 2.16, 5.78], [2.7, 4.45, 6.29], [10.63, 10.67, 9.63], [9.6, 1.28, 6.54], [5.39, 10.91, 9.29], [0.48, 2.06, 2.09], [5.68, 8.2, 7.84], [5.23, 3.3, 0.86], [0.93, 2.4, 10.37], [6.59, 9.46, 11.01], [7.13, 5.48, 8.17], [9.73, 8.61, 6.78], [9.51, 3.88, 8.28], [5.8, 0.46, 1.21], [9.65, 9.42, 1.47], [6.34, 4.39, 5.47], [8.0, 7.92, 9.25]]}}, "density": {"method": "The volume that VASP's r²SCAN+rVV10 gave after the learned potential's quench.", "known_error": "It was 4% from the measured density (root mean square) in 45 oxide glasses and dense films.", "g_per_cm3": 4.57}, "thermal_conductivity": {"method": "Calculated by the harmonic theory of Allen and Feldman, in r²SCAN+rVV10 without spin, by our plane-wave PAW DFT code. That relaxed the cell's atoms again at its volume, to 0.003 eV/Å, and found its force constants by perturbation theory, at 500 eV and Γ. They were interpolated to 4×4×4 wavevectors, with the long-ranged forces of the Born charges. A mode's diffusivity sums its couplings to the others by the heat flux, and we gave that sum's delta function a Gaussian's standard deviation of 1.1 meV, which is four spacings of the lower half of the modes. The modes have Bose–Einstein statistics, and the structure is frozen at every temperature. Anharmonicity, the long free paths of sound waves, any electrons' heat and a film's interfaces are left out.", "known_error": "It usually reads low, and it failed its check on films. For about 55 bulk oxide glasses at room temperature, it gave a median 0.8 of the measured value, and 0.65 to 1.1 for eight in ten. About a quarter of those were measured as diffusivities, which we multiplied by our own heat capacities. For 19 oxide and nitride films the median was 0.8 too, but that range was 0.5 to 1.6, and it predicted the changes between one laboratory's films no better than assuming none. In–Zn and In–Ga–Zn oxides read 0.45 to 0.75, and no oxide of Hf or Zr could be checked. Other temperatures are nearly unchecked, and the cold values can be much lower still, as Si₃N₄'s was at 100 K.", "at_300_k_w_per_m_k": 0.855, "along_x_y_and_z_at_300_k_w_per_m_k": [0.822, 0.925, 0.816], "by_temperature_w_per_m_k": {"100 K": 0.404, "150 K": 0.582, "200 K": 0.708, "250 K": 0.795, "300 K": 0.855, "400 K": 0.928, "500 K": 0.968, "600 K": 0.992}}, "dielectric_response": {"method": "Perturbation theory in r²SCAN+rVV10 by our DFT code, on a shifted 2×2×2 mesh, with the ions' part from the harmonic modes at Γ. One soft mode can dominate that part in a cell.", "known_error": "These weren't themselves checked against measurements. In 356 oxide cells both constants were a median 2% above those of a method in VASP, whose static constant erred by about 25% against measured oxides. That one was 1.6 to 1.8 times too high for five of nine films with much La or Zr, and only 0.4 to 0.6 of the four highest measured constants, those of Nb₂O₅, SrTa₂O₆, LaLuO₃ and a bismuth borate.", "electronic_dielectric_constant": 3.42, "static_dielectric_constant": 15.3, "mean_born_charges_e": {"Al": 2.58, "La": 3.93, "Mg": 1.98, "O": -2.14}}, "run_times": ["r²SCAN+rVV10 relaxation, perturbation theory with a field and Allen–Feldman sums in our DFT code (100 atoms): 450 s on 16 vCPUs (AMD EPYC)."]}